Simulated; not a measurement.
{"formula": "Ba2SrZr2O7", "space_group": "I4/mmm", "property": "electric field gradients and quadrupole couplings", "method": {"name": "r²SCAN", "program": "dft", "known_error": "In our tests on 74 crystals, 83 quadrupole couplings of various elements lay typically 10% from the measured ones, and within 25% four times in five, though small ones can be far off."}, "notes": ["The gradients are for atoms at rest. Vzz is the tensor's principal value of largest size. A coupling is the size of eQVzz/h, for the isotope's tabulated quadrupole moment Q (Stone, IAEA, INDC(NDS)-0833, 2021). A site's number counts its element's sites in the structure's order.", "The remaining notes are on the crystal's structure and ground state.", "The gap in r²SCAN is typically 20 to 30% too narrow, by our tests."], "structure": {"cell": {"a": 4.175, "c": 21.731}, "sites": [["Ba", "4e", 0, 0, 0.1855], ["Sr", "2a", 0, 0, 0], ["Zr", "4e", 0, 0, 0.4044], ["O", "2b", 0, 0, 0.5], ["O", "4e", 0, 0, 0.3072], ["O", "8g", 0, 0.5, 0.0933]], "relaxed_in": "r²SCAN", "starting_structure": "a calculated one from the Alexandria database"}, "values": {"sites": {"Ba": {"Vzz_1e21_V_per_m2": -7.53, "asymmetry": 0.0, "isotope": "137Ba", "quadrupole_coupling_size_MHz": 43.0, "highest_NQR_line_MHz": 21.5}, "Sr": {"Vzz_1e21_V_per_m2": 0.6, "asymmetry": 0.0, "isotope": "87Sr", "quadrupole_coupling_size_MHz": 4.45, "highest_NQR_line_MHz": 0.742}, "Zr": {"Vzz_1e21_V_per_m2": -1.32, "asymmetry": 0.0, "isotope": "91Zr", "quadrupole_coupling_size_MHz": 5.61, "highest_NQR_line_MHz": 1.68}, "O1": {"Vzz_1e21_V_per_m2": -1.96, "asymmetry": 0.0, "Vzz_axis": "along c (towards a neighbouring Zr)", "isotope": "17O", "quadrupole_coupling_size_MHz": 1.22, "highest_NQR_line_MHz": 0.365}, "O2": {"Vzz_1e21_V_per_m2": -2.53, "asymmetry": 0.0, "Vzz_axis": "along c (towards a neighbouring Zr)", "isotope": "17O", "quadrupole_coupling_size_MHz": 1.57, "highest_NQR_line_MHz": 0.47}, "O3": {"Vzz_1e21_V_per_m2": -1.66, "asymmetry": 0.38, "Vzz_axis": "at right angles to c (towards a neighbouring Zr)", "isotope": "17O", "quadrupole_coupling_size_MHz": 1.03, "highest_NQR_line_MHz": 0.3}}}, "ground_state": {"method": "r²SCAN", "program": "dft", "energy_above_hull_meV_per_atom": 42, "magnetic_order": "none"}, "notes_on_the_results": {"notes": ["By Löwdin's projections, O1's p orbital along the axis of Vzz holds 1.66 electrons, and the two across it 1.67 each on average; O2's p orbital along the axis of Vzz holds 1.68 electrons, and the two across it 1.66 each on average; O3's p orbital along the axis of Vzz holds 1.66 electrons, and the two across it 1.67 each on average. These counts move charge from anions to cations, so they compare only between sites with like neighbours, and to about 0.03 electron. In our tests an imbalance of under 0.2 electron followed the gradient poorly."]}, "run_times": {"this_property": ["r²SCAN single point with electric field gradients (12 atoms, 243 k-points): 11 s on 4 vCPUs (AMD EPYC).", "r²SCAN single point (12 atoms, 243 k-points): 13 s on 4 vCPUs (AMD EPYC).", "Together these used 96 vCPU-seconds."]}}